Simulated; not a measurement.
{"series": "A free film of antipolar orthorhombic (Pbca) HfO2 with (001) faces, 6 layers of cations thick, at its crystal's own lattice, with both faces ended alike", "what_changes": "the ending", "about": "These values are gathered from the members' own records, and the series may have further members that aren't given here. A pair of members is compared in the methods that have both. The methods disagree on it if two put it in opposite orders, each by more than any stated margin, and it's otherwise too close to tell if one is within that margin. Signs are counted likewise. A percentage is null where the mean size is within the margin. Agreement between methods doesn't show that they're right.", "quantities": [{"quantity": "the film's gap, in eV", "methods_and_checks": [{"for": ["bare"], "about": "Single points, in VASP unless another code is named, on r²SCAN+rVV10 structures that the learned potential PET-MAD searched, at 0 K with static nuclei. One-shot HSE06 is HSE06's energy and levels on r²SCAN+rVV10's orbitals, without self-consistency. The crystals' ionisation energies in HSE06, one-shot or self-consistent, against 9 from photoemission on oxides and GaN: 7% off on average (our mark is 10%), and 3 are too large in size; the changes between them are 71% off (mark 50%), and 24 of 27 go the right way. This missed our marks. A search with twice the effort, from another seed, found a lower form, by over 0.02 J/m², in 0 of 40 bare films that keep their phase. The largest gain was 0.00 J/m², or 0% of their mean surface energy. The records give the forms so found, but a film with no such start may have missed as much. One-shot gaps are wider than self-consistent ones by 10% in TiO2, 32% in CeO2, and within 5% of them in our other compounds that had both."}, {"for": ["2 × (H2O taken up) on each face", "5 × (H2O taken up) on each face", "2 × (HF taken up) on each face", "2 × (O replaced by NH) on each face"], "about": "Single points, in VASP unless another code is named, on r²SCAN+rVV10 structures that the learned potential PET-MAD searched, at 0 K with static nuclei. One-shot HSE06 is HSE06's energy and levels on r²SCAN+rVV10's orbitals, without self-consistency. The crystals' ionisation energies in HSE06, one-shot or self-consistent, against 9 from photoemission on oxides and GaN: 7% off on average (our mark is 10%), and 3 are too large in size; the changes between them are 71% off (mark 50%), and 24 of 27 go the right way. This missed our marks. A search with twice the effort, from another seed, found a lower form, by over 0.02 J/m², in 3 of 34 films with an ending or moved ions that keep their phase. The largest gain was 0.09 J/m², or 8% of their mean surface energy. The records give the forms so found, but a film with no such start may have missed as much. With hydrogen on the faces, the levels depend on which of several nearly tied arrangements is lowest. In 33 of our first 94 watered films with several forms, those within 0.1 eV of each other differed by over 0.5 eV in the vacuum's step, and by up to 1.9 eV, or 30% of an ionisation energy. One-shot gaps are wider than self-consistent ones by 10% in TiO2, 32% in CeO2, and within 5% of them in our other compounds that had both."}, {"for": ["2 × (O replaced by 2 F) on each face"], "about": "Single points, in VASP unless another code is named, on r²SCAN+rVV10 structures that the learned potential PET-MAD searched, at 0 K with static nuclei. One-shot HSE06 is HSE06's energy and levels on r²SCAN+rVV10's orbitals, without self-consistency. The crystals' ionisation energies in HSE06, one-shot or self-consistent, against 9 from photoemission on oxides and GaN: 7% off on average (our mark is 10%), and 3 are too large in size; the changes between them are 71% off (mark 50%), and 24 of 27 go the right way. This missed our marks. A search with twice the effort, from another seed, found a lower form, by over 0.02 J/m², in 3 of 34 films with an ending or moved ions that keep their phase. The largest gain was 0.09 J/m², or 8% of their mean surface energy. The records give the forms so found, but a film with no such start may have missed as much. One-shot gaps are wider than self-consistent ones by 10% in TiO2, 32% in CeO2, and within 5% of them in our other compounds that had both."}], "members": [{"member": "bare", "note": "A film that we count as having left this phase is 0.16 J/m² lower in r²SCAN+rVV10. Any faces with which it leaves its phase are passed over, so its faces needn't be those that it has at other thicknesses. It was cut through a plane of cations, which left at least one face grooved or stepped, with its outer plane only partly filled. Its layers here are equal groups of cations in order of their heights as cut, and one may span two planes.", "r²SCAN+rVV10": 4.03, "one-shot HSE06": 5.22}, {"member": "2 × (H2O taken up) on each face", "note": "The bare film that its change counts from lies on another cut of the crystal, so that change includes rearranging the film from one cut to the other. The bare film that its change counts from is only metastable, 0.16 J/m² over one that has left the phase, in r²SCAN+rVV10.", "r²SCAN+rVV10": 4.99, "one-shot HSE06": 6.25}, {"member": "5 × (H2O taken up) on each face", "note": "The bare film that its change counts from lies on another cut of the crystal, so that change includes rearranging the film from one cut to the other. The bare film that its change counts from is only metastable, 0.16 J/m² over one that has left the phase, in r²SCAN+rVV10. Some of its molecules are on no cation, and its levels depend on how those are turned, so they aren't compared."}, {"member": "2 × (HF taken up) on each face", "note": "The bare film that its change counts from lies on another cut of the crystal, so that change includes rearranging the film from one cut to the other. The bare film that its change counts from is only metastable, 0.16 J/m² over one that has left the phase, in r²SCAN+rVV10.", "r²SCAN+rVV10": 5.01, "one-shot HSE06": 6.27}, {"member": "2 × (O replaced by 2 F) on each face", "note": "The bare film that its change counts from lies on another cut of the crystal, so that change includes rearranging the film from one cut to the other. The bare film that its change counts from is only metastable, 0.16 J/m² over one that has left the phase, in r²SCAN+rVV10.", "r²SCAN+rVV10": 5.04, "one-shot HSE06": 6.31}, {"member": "2 × (O replaced by NH) on each face", "note": "It was cut through a plane of cations, which left at least one face grooved or stepped, with its outer plane only partly filled. Its layers here are equal groups of cations in order of their heights as cut, and one may span two planes. The bare film that its change counts from is only metastable, 0.16 J/m² over one that has left the phase, in r²SCAN+rVV10.", "r²SCAN+rVV10": 3.89, "one-shot HSE06": 4.98}], "agreement": {"margin": 0.05, "one-shot HSE06 against r²SCAN+rVV10": {"on_each_member's_sign": {"agree": 5, "disagree": 0}, "on_each_pair's_order": {"agree": 7, "disagree": 0, "too_close_to_tell": 3}, "mean_difference": 1.21, "mean_absolute_difference_as_percent_of_the_mean_size": 26.4, "mean_absolute_difference_in_changes_between_members_as_percent_of_their_mean_size": 13.1}}}, {"quantity": "the crystal's ionisation energy through the film's faces, as their mean, in eV", "methods_and_checks": [{"for": ["bare"], "about": "Single points, in VASP unless another code is named, on r²SCAN+rVV10 structures that the learned potential PET-MAD searched, at 0 K with static nuclei. One-shot HSE06 is HSE06's energy and levels on r²SCAN+rVV10's orbitals, without self-consistency. The crystals' ionisation energies in HSE06, one-shot or self-consistent, against 9 from photoemission on oxides and GaN: 7% off on average (our mark is 10%), and 3 are too large in size; the changes between them are 71% off (mark 50%), and 24 of 27 go the right way. This missed our marks. A search with twice the effort, from another seed, found a lower form, by over 0.02 J/m², in 0 of 40 bare films that keep their phase. The largest gain was 0.00 J/m², or 0% of their mean surface energy. The records give the forms so found, but a film with no such start may have missed as much. One-shot gaps are wider than self-consistent ones by 10% in TiO2, 32% in CeO2, and within 5% of them in our other compounds that had both."}, {"for": ["2 × (H2O taken up) on each face", "5 × (H2O taken up) on each face", "2 × (HF taken up) on each face", "2 × (O replaced by NH) on each face"], "about": "Single points, in VASP unless another code is named, on r²SCAN+rVV10 structures that the learned potential PET-MAD searched, at 0 K with static nuclei. One-shot HSE06 is HSE06's energy and levels on r²SCAN+rVV10's orbitals, without self-consistency. The crystals' ionisation energies in HSE06, one-shot or self-consistent, against 9 from photoemission on oxides and GaN: 7% off on average (our mark is 10%), and 3 are too large in size; the changes between them are 71% off (mark 50%), and 24 of 27 go the right way. This missed our marks. A search with twice the effort, from another seed, found a lower form, by over 0.02 J/m², in 3 of 34 films with an ending or moved ions that keep their phase. The largest gain was 0.09 J/m², or 8% of their mean surface energy. The records give the forms so found, but a film with no such start may have missed as much. With hydrogen on the faces, the levels depend on which of several nearly tied arrangements is lowest. In 33 of our first 94 watered films with several forms, those within 0.1 eV of each other differed by over 0.5 eV in the vacuum's step, and by up to 1.9 eV, or 30% of an ionisation energy. One-shot gaps are wider than self-consistent ones by 10% in TiO2, 32% in CeO2, and within 5% of them in our other compounds that had both."}, {"for": ["2 × (O replaced by 2 F) on each face"], "about": "Single points, in VASP unless another code is named, on r²SCAN+rVV10 structures that the learned potential PET-MAD searched, at 0 K with static nuclei. One-shot HSE06 is HSE06's energy and levels on r²SCAN+rVV10's orbitals, without self-consistency. The crystals' ionisation energies in HSE06, one-shot or self-consistent, against 9 from photoemission on oxides and GaN: 7% off on average (our mark is 10%), and 3 are too large in size; the changes between them are 71% off (mark 50%), and 24 of 27 go the right way. This missed our marks. A search with twice the effort, from another seed, found a lower form, by over 0.02 J/m², in 3 of 34 films with an ending or moved ions that keep their phase. The largest gain was 0.09 J/m², or 8% of their mean surface energy. The records give the forms so found, but a film with no such start may have missed as much. One-shot gaps are wider than self-consistent ones by 10% in TiO2, 32% in CeO2, and within 5% of them in our other compounds that had both."}], "members": [{"member": "bare", "note": "A film that we count as having left this phase is 0.16 J/m² lower in r²SCAN+rVV10. Any faces with which it leaves its phase are passed over, so its faces needn't be those that it has at other thicknesses. It was cut through a plane of cations, which left at least one face grooved or stepped, with its outer plane only partly filled. Its layers here are equal groups of cations in order of their heights as cut, and one may span two planes.", "r²SCAN+rVV10": 7.88, "one-shot HSE06": 8.64}, {"member": "2 × (H2O taken up) on each face", "note": "The bare film that its change counts from lies on another cut of the crystal, so that change includes rearranging the film from one cut to the other. The bare film that its change counts from is only metastable, 0.16 J/m² over one that has left the phase, in r²SCAN+rVV10.", "r²SCAN+rVV10": 6.54, "one-shot HSE06": 7.3}, {"member": "5 × (H2O taken up) on each face", "note": "The bare film that its change counts from lies on another cut of the crystal, so that change includes rearranging the film from one cut to the other. The bare film that its change counts from is only metastable, 0.16 J/m² over one that has left the phase, in r²SCAN+rVV10. Some of its molecules are on no cation, and its levels depend on how those are turned, so they aren't compared."}, {"member": "2 × (HF taken up) on each face", "note": "The bare film that its change counts from lies on another cut of the crystal, so that change includes rearranging the film from one cut to the other. The bare film that its change counts from is only metastable, 0.16 J/m² over one that has left the phase, in r²SCAN+rVV10.", "r²SCAN+rVV10": 7.32, "one-shot HSE06": 8.08}, {"member": "2 × (O replaced by 2 F) on each face", "note": "The bare film that its change counts from lies on another cut of the crystal, so that change includes rearranging the film from one cut to the other. The bare film that its change counts from is only metastable, 0.16 J/m² over one that has left the phase, in r²SCAN+rVV10.", "r²SCAN+rVV10": 8.62, "one-shot HSE06": 9.38}, {"member": "2 × (O replaced by NH) on each face", "note": "It was cut through a plane of cations, which left at least one face grooved or stepped, with its outer plane only partly filled. Its layers here are equal groups of cations in order of their heights as cut, and one may span two planes. The bare film that its change counts from is only metastable, 0.16 J/m² over one that has left the phase, in r²SCAN+rVV10.", "r²SCAN+rVV10": 6.83, "one-shot HSE06": 7.59}], "agreement": {"margin": 0.05, "one-shot HSE06 against r²SCAN+rVV10": {"on_each_member's_sign": {"agree": 5, "disagree": 0}, "on_each_pair's_order": {"agree": 10, "disagree": 0}, "mean_difference": 0.76, "mean_absolute_difference_as_percent_of_the_mean_size": 10.2, "mean_absolute_difference_in_changes_between_members_as_percent_of_their_mean_size": 0.0}}}, {"quantity": "the mean surface stress, in N/m", "methods_and_checks": [{"for": ["bare"], "about": "Single points, in VASP unless another code is named, on r²SCAN+rVV10 structures that the learned potential PET-MAD searched, at 0 K with static nuclei. One-shot HSE06 is HSE06's energy and levels on r²SCAN+rVV10's orbitals, without self-consistency. It hasn't been checked against measurements. A search with twice the effort, from another seed, found a lower form, by over 0.02 J/m², in 0 of 40 bare films that keep their phase. The largest gain was 0.00 J/m², or 0% of their mean surface energy. The records give the forms so found, but a film with no such start may have missed as much."}, {"for": ["2 × (H2O taken up) on each face", "5 × (H2O taken up) on each face", "2 × (HF taken up) on each face", "2 × (O replaced by 2 F) on each face", "2 × (O replaced by NH) on each face"], "about": "Single points, in VASP unless another code is named, on r²SCAN+rVV10 structures that the learned potential PET-MAD searched, at 0 K with static nuclei. One-shot HSE06 is HSE06's energy and levels on r²SCAN+rVV10's orbitals, without self-consistency. It hasn't been checked against measurements. A search with twice the effort, from another seed, found a lower form, by over 0.02 J/m², in 3 of 34 films with an ending or moved ions that keep their phase. The largest gain was 0.09 J/m², or 8% of their mean surface energy. The records give the forms so found, but a film with no such start may have missed as much."}], "members": [{"member": "bare", "note": "A film that we count as having left this phase is 0.16 J/m² lower in r²SCAN+rVV10. Any faces with which it leaves its phase are passed over, so its faces needn't be those that it has at other thicknesses. It was cut through a plane of cations, which left at least one face grooved or stepped, with its outer plane only partly filled. Its layers here are equal groups of cations in order of their heights as cut, and one may span two planes.", "r²SCAN+rVV10": 0.08}, {"member": "2 × (H2O taken up) on each face", "note": "The bare film that its change counts from lies on another cut of the crystal, so that change includes rearranging the film from one cut to the other. The bare film that its change counts from is only metastable, 0.16 J/m² over one that has left the phase, in r²SCAN+rVV10.", "r²SCAN+rVV10": 0.66}, {"member": "5 × (H2O taken up) on each face", "note": "The bare film that its change counts from lies on another cut of the crystal, so that change includes rearranging the film from one cut to the other. The bare film that its change counts from is only metastable, 0.16 J/m² over one that has left the phase, in r²SCAN+rVV10. Some of its molecules are on no cation, and its levels depend on how those are turned, so they aren't compared.", "r²SCAN+rVV10": -1.44}, {"member": "2 × (HF taken up) on each face", "note": "The bare film that its change counts from lies on another cut of the crystal, so that change includes rearranging the film from one cut to the other. The bare film that its change counts from is only metastable, 0.16 J/m² over one that has left the phase, in r²SCAN+rVV10.", "r²SCAN+rVV10": 0.38}, {"member": "2 × (O replaced by 2 F) on each face", "note": "The bare film that its change counts from lies on another cut of the crystal, so that change includes rearranging the film from one cut to the other. The bare film that its change counts from is only metastable, 0.16 J/m² over one that has left the phase, in r²SCAN+rVV10.", "r²SCAN+rVV10": 0.29}, {"member": "2 × (O replaced by NH) on each face", "note": "It was cut through a plane of cations, which left at least one face grooved or stepped, with its outer plane only partly filled. Its layers here are equal groups of cations in order of their heights as cut, and one may span two planes. The bare film that its change counts from is only metastable, 0.16 J/m² over one that has left the phase, in r²SCAN+rVV10.", "r²SCAN+rVV10": -0.61}]}, {"quantity": "the mean surface energy of its two faces, against free H2O at 0 K, in J/m²", "methods_and_checks": ["Single points, in VASP unless another code is named, on r²SCAN+rVV10 structures that the learned potential PET-MAD searched, at 0 K with static nuclei. One-shot HSE06 is HSE06's energy and levels on r²SCAN+rVV10's orbitals, without self-consistency. r²SCAN+rVV10's adsorption energies of water, with no vibrations, against 10 heats measured on oxides' powders: 39% off on average (our mark is 25%), and 10 are too large in size; the changes between them are 59% off (mark 50%), and 26 of 33 go the right way. This missed our marks. r²SCAN+rVV10's adsorption energies of water and ammonia, with no vibrations, against 6 from thermal desorption off single faces of TiO2 and MgO: 24% off on average (our mark is 25%), and 5 are too large in size; the changes between them are 40% off (mark 50%), and 6 of 6 go the right way. This met our marks. r²SCAN+rVV10's surface energies with water, against 7 measured on powders: 62% off on average (our mark is 25%), and 0 are too large in size; the changes between them are 92% off (mark 50%), and 13 of 17 go the right way. This missed our marks. A search with twice the effort, from another seed, found a lower form, by over 0.02 J/m², in 3 of 34 films with an ending or moved ions that keep their phase. The largest gain was 0.09 J/m², or 8% of their mean surface energy. The records give the forms so found, but a film with no such start may have missed as much."], "members": [{"member": "2 × (H2O taken up) on each face", "note": "The bare film that its change counts from lies on another cut of the crystal, so that change includes rearranging the film from one cut to the other. The bare film that its change counts from is only metastable, 0.16 J/m² over one that has left the phase, in r²SCAN+rVV10.", "r²SCAN+rVV10": 0.661, "r²SCAN": 0.494, "PBEsol": 0.468, "LDA": 0.493, "one-shot HSE06": 0.446}, {"member": "5 × (H2O taken up) on each face", "note": "The bare film that its change counts from lies on another cut of the crystal, so that change includes rearranging the film from one cut to the other. The bare film that its change counts from is only metastable, 0.16 J/m² over one that has left the phase, in r²SCAN+rVV10. Some of its molecules are on no cation, and its levels depend on how those are turned, so they aren't compared.", "r²SCAN+rVV10": -0.386, "r²SCAN": -0.408, "PBEsol": -0.5, "LDA": -0.925, "one-shot HSE06": -0.262}], "agreement": {"margin": 0.02, "all methods": {"on_each_member's_sign": {"agree": 2, "disagree": 0}, "on_each_pair's_order": {"agree": 1, "disagree": 0}}, "r²SCAN against r²SCAN+rVV10": {"on_each_member's_sign": {"agree": 2, "disagree": 0}, "on_each_pair's_order": {"agree": 1, "disagree": 0}, "mean_difference": -0.0945, "mean_absolute_difference_as_percent_of_the_mean_size": 18.1, "mean_absolute_difference_in_changes_between_members_as_percent_of_their_mean_size": 13.8}, "PBEsol against r²SCAN+rVV10": {"on_each_member's_sign": {"agree": 2, "disagree": 0}, "on_each_pair's_order": {"agree": 1, "disagree": 0}, "mean_difference": -0.153, "mean_absolute_difference_as_percent_of_the_mean_size": 29.3, "mean_absolute_difference_in_changes_between_members_as_percent_of_their_mean_size": 7.5}, "LDA against r²SCAN+rVV10": {"on_each_member's_sign": {"agree": 2, "disagree": 0}, "on_each_pair's_order": {"agree": 1, "disagree": 0}, "mean_difference": -0.354, "mean_absolute_difference_as_percent_of_the_mean_size": 67.5, "mean_absolute_difference_in_changes_between_members_as_percent_of_their_mean_size": 35.4}, "one-shot HSE06 against r²SCAN+rVV10": {"on_each_member's_sign": {"agree": 2, "disagree": 0}, "on_each_pair's_order": {"agree": 1, "disagree": 0}, "mean_difference": -0.0455, "mean_absolute_difference_as_percent_of_the_mean_size": 32.4, "mean_absolute_difference_in_changes_between_members_as_percent_of_their_mean_size": 32.4}}}, {"quantity": "the film's energy over the compound's usual crystal, against free H2O at 0 K, in meV per cation", "methods_and_checks": ["Single points, in VASP unless another code is named, on r²SCAN+rVV10 structures that the learned potential PET-MAD searched, at 0 K with static nuclei. One-shot HSE06 is HSE06's energy and levels on r²SCAN+rVV10's orbitals, without self-consistency. r²SCAN+rVV10's adsorption energies of water, with no vibrations, against 10 heats measured on oxides' powders: 39% off on average (our mark is 25%), and 10 are too large in size; the changes between them are 59% off (mark 50%), and 26 of 33 go the right way. This missed our marks. r²SCAN+rVV10's adsorption energies of water and ammonia, with no vibrations, against 6 from thermal desorption off single faces of TiO2 and MgO: 24% off on average (our mark is 25%), and 5 are too large in size; the changes between them are 40% off (mark 50%), and 6 of 6 go the right way. This met our marks. r²SCAN+rVV10's surface energies with water, against 7 measured on powders: 62% off on average (our mark is 25%), and 0 are too large in size; the changes between them are 92% off (mark 50%), and 13 of 17 go the right way. This missed our marks. A search with twice the effort, from another seed, found a lower form, by over 0.02 J/m², in 3 of 34 films with an ending or moved ions that keep their phase. The largest gain was 0.09 J/m², or 8% of their mean surface energy. The records give the forms so found, but a film with no such start may have missed as much."], "members": [{"member": "2 × (H2O taken up) on each face", "note": "The bare film that its change counts from lies on another cut of the crystal, so that change includes rearranging the film from one cut to the other. The bare film that its change counts from is only metastable, 0.16 J/m² over one that has left the phase, in r²SCAN+rVV10.", "r²SCAN+rVV10": 202.7, "r²SCAN": 177.7, "PBEsol": 169.0, "LDA": 162.5, "one-shot HSE06": 177.6}, {"member": "5 × (H2O taken up) on each face", "note": "The bare film that its change counts from lies on another cut of the crystal, so that change includes rearranging the film from one cut to the other. The bare film that its change counts from is only metastable, 0.16 J/m² over one that has left the phase, in r²SCAN+rVV10. Some of its molecules are on no cation, and its levels depend on how those are turned, so they aren't compared.", "r²SCAN+rVV10": -80.4, "r²SCAN": -66.2, "PBEsol": -93.0, "LDA": -221.3, "one-shot HSE06": -14.0}], "agreement": {"margin": 3.0, "all methods": {"on_each_member's_sign": {"agree": 2, "disagree": 0}, "on_each_pair's_order": {"agree": 1, "disagree": 0}}, "r²SCAN against r²SCAN+rVV10": {"on_each_member's_sign": {"agree": 2, "disagree": 0}, "on_each_pair's_order": {"agree": 1, "disagree": 0}, "mean_difference": -5.4, "mean_absolute_difference_as_percent_of_the_mean_size": 13.8, "mean_absolute_difference_in_changes_between_members_as_percent_of_their_mean_size": 13.8}, "PBEsol against r²SCAN+rVV10": {"on_each_member's_sign": {"agree": 2, "disagree": 0}, "on_each_pair's_order": {"agree": 1, "disagree": 0}, "mean_difference": -23.1, "mean_absolute_difference_as_percent_of_the_mean_size": 16.4, "mean_absolute_difference_in_changes_between_members_as_percent_of_their_mean_size": 7.5}, "LDA against r²SCAN+rVV10": {"on_each_member's_sign": {"agree": 2, "disagree": 0}, "on_each_pair's_order": {"agree": 1, "disagree": 0}, "mean_difference": -90.5, "mean_absolute_difference_as_percent_of_the_mean_size": 64.0, "mean_absolute_difference_in_changes_between_members_as_percent_of_their_mean_size": 35.6}, "one-shot HSE06 against r²SCAN+rVV10": {"on_each_member's_sign": {"agree": 2, "disagree": 0}, "on_each_pair's_order": {"agree": 1, "disagree": 0}, "mean_difference": 20.7, "mean_absolute_difference_as_percent_of_the_mean_size": 32.3, "mean_absolute_difference_in_changes_between_members_as_percent_of_their_mean_size": 32.3}}}, {"quantity": "the energy of the change from the bare film, against free H2O at 0 K, in eV for each (H2O taken up)", "methods_and_checks": ["Single points, in VASP unless another code is named, on r²SCAN+rVV10 structures that the learned potential PET-MAD searched, at 0 K with static nuclei. One-shot HSE06 is HSE06's energy and levels on r²SCAN+rVV10's orbitals, without self-consistency. r²SCAN+rVV10's adsorption energies of water, with no vibrations, against 10 heats measured on oxides' powders: 39% off on average (our mark is 25%), and 10 are too large in size; the changes between them are 59% off (mark 50%), and 26 of 33 go the right way. This missed our marks. r²SCAN+rVV10's adsorption energies of water and ammonia, with no vibrations, against 6 from thermal desorption off single faces of TiO2 and MgO: 24% off on average (our mark is 25%), and 5 are too large in size; the changes between them are 40% off (mark 50%), and 6 of 6 go the right way. This met our marks. r²SCAN+rVV10's surface energies with water, against 7 measured on powders: 62% off on average (our mark is 25%), and 0 are too large in size; the changes between them are 92% off (mark 50%), and 13 of 17 go the right way. This missed our marks. A search with twice the effort, from another seed, found a lower form, by over 0.02 J/m², in 3 of 34 films with an ending or moved ions that keep their phase. The largest gain was 0.09 J/m², or 8% of their mean surface energy. The records give the forms so found, but a film with no such start may have missed as much."], "members": [{"member": "2 × (H2O taken up) on each face", "note": "The bare film that its change counts from lies on another cut of the crystal, so that change includes rearranging the film from one cut to the other. The bare film that its change counts from is only metastable, 0.16 J/m² over one that has left the phase, in r²SCAN+rVV10.", "r²SCAN+rVV10": -2.515, "r²SCAN": -2.324, "PBEsol": -2.113, "LDA": -2.468, "one-shot HSE06": -2.123}, {"member": "5 × (H2O taken up) on each face", "note": "The bare film that its change counts from lies on another cut of the crystal, so that change includes rearranging the film from one cut to the other. The bare film that its change counts from is only metastable, 0.16 J/m² over one that has left the phase, in r²SCAN+rVV10. Some of its molecules are on no cation, and its levels depend on how those are turned, so they aren't compared.", "r²SCAN+rVV10": -1.686, "r²SCAN": -1.515, "PBEsol": -1.474, "LDA": -1.908, "one-shot HSE06": -1.309}], "agreement": {"margin": 0.03, "all methods": {"on_each_member's_sign": {"agree": 2, "disagree": 0}, "on_each_pair's_order": {"agree": 1, "disagree": 0}}, "r²SCAN against r²SCAN+rVV10": {"on_each_member's_sign": {"agree": 2, "disagree": 0}, "on_each_pair's_order": {"agree": 1, "disagree": 0}, "mean_difference": 0.181, "mean_absolute_difference_as_percent_of_the_mean_size": 8.6, "mean_absolute_difference_in_changes_between_members_as_percent_of_their_mean_size": 2.4}, "PBEsol against r²SCAN+rVV10": {"on_each_member's_sign": {"agree": 2, "disagree": 0}, "on_each_pair's_order": {"agree": 1, "disagree": 0}, "mean_difference": 0.307, "mean_absolute_difference_as_percent_of_the_mean_size": 14.6, "mean_absolute_difference_in_changes_between_members_as_percent_of_their_mean_size": 22.9}, "LDA against r²SCAN+rVV10": {"on_each_member's_sign": {"agree": 2, "disagree": 0}, "on_each_pair's_order": {"agree": 1, "disagree": 0}, "mean_difference": -0.0875, "mean_absolute_difference_as_percent_of_the_mean_size": 6.4, "mean_absolute_difference_in_changes_between_members_as_percent_of_their_mean_size": 32.4}, "one-shot HSE06 against r²SCAN+rVV10": {"on_each_member's_sign": {"agree": 2, "disagree": 0}, "on_each_pair's_order": {"agree": 1, "disagree": 0}, "mean_difference": 0.384, "mean_absolute_difference_as_percent_of_the_mean_size": 18.3, "mean_absolute_difference_in_changes_between_members_as_percent_of_their_mean_size": 1.8}}}]}